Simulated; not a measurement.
{"formula": "C14H22N8O12", "space_group": "P-1", "property": "refractive index and optical absorption", "method": {"name": "r²SCAN+rVV10 by independent particles, moved to HSE06's gap, without excitons, local fields, phonons or spin–orbit coupling", "program": "dft", "known_error": "In our tests on three crystals of molecules or rare-gas atoms the refractive index was 6 to 9% too high, partly because their relaxed cells are denser than the measured ones."}, "notes": ["Local fields, which are strong in a molecule or a molecular ion, would lower the index most along its bonds, and can halve the birefringence, though they hardly changed a carbonate's.", "The onsets rest on HSE06's gap, which is too narrow in such crystals, and leave out excitons, which lower a real edge and so take back much of that error, or reverse it. In our two tests, that gap lay 0.3 and 0.4 eV above the measured edge of absorption.", "Coordinates of k are in the reciprocal axes of the conventional cell.", "The remaining notes are on the crystal's structure and ground state.", "In a crystal of molecules, the gap in r²SCAN+rVV10 was typically 35 to 45% narrower than by G₀W₀ in our tests."], "caution": "Some of these results are doubtful; see the notes after them.", "structure": {"cell": {"a": 6.233, "b": 8.185, "c": 10.638, "alpha": 88.08, "beta": 101.44, "gamma": 109.96}, "sites": [["C", "2i", 0.0111, 0.3501, 0.3233], ["C", "2i", 0.0537, 0.7237, 0.9123], ["C", "2i", 0.0872, 0.7755, 0.7895], ["C", "2i", 0.145, 0.8434, 0.0153], ["C", "2i", 0.2103, 0.9478, 0.7728], ["C", "2i", 0.2637, 0.0145, 0.9929], ["C", "2i", 0.3742, 0.4951, 0.4799], ["H", "2i", 0.0451, 0.4104, 0.0735], ["H", "2i", 0.0261, 0.4818, 0.2938], ["H", "2i", 0.0926, 0.6877, 0.6023], ["H", "2i", 0.1241, 0.8073, 0.112], ["H", "2i", 0.246, 0.9976, 0.6805], ["H", "2i", 0.2449, 0.2326, 0.4238], ["H", "2i", 0.2857, 0.466, 0.5612], ["H", "2i", 0.3465, 0.3636, 0.3097], ["H", "2i", 0.3389, 0.1169, 0.0672], ["H", "2i", 0.3853, 0.1899, 0.8565], ["H", "2i", 0.3607, 0.6157, 0.4383], ["O", "2i", 0.1149, 0.7832, 0.3954], ["O", "2i", 0.2551, 0.0417, 0.4875], ["O", "2i", 0.2843, 1.0079, 0.291], ["O", "2i", 0.2789, 0.4252, 0.9057], ["O", "2i", 0.4807, 0.6333, 0.8001], ["O", "2i", 0.4715, 0.6173, 0.1945], ["N", "2i", 0.2186, 0.9426, 0.3902], ["N", "2i", 0.2509, 0.3523, 0.3821], ["N", "2i", 0.2919, 0.0606, 0.8736], ["N", "2i", 0.427, 0.4804, 0.8385]], "relaxed_in": "r²SCAN+rVV10", "starting_structure": "a measured one from the Crystallography Open Database"}, "values": {"refractive_index_at_long_wavelengths": 1.67, "electronic_permittivity": 2.79, "refractive_index_at_589_nm": 1.7, "refractive_index_at_589_nm_by_polarisation": {"at 23° from a": 1.52, "at 34° from c": 1.77, "at 46° from b": 1.8}, "birefringence_at_long_wavelengths": 0.258, "birefringence_at_589_nm": 0.278, "abbe_number": 35, "onset_of_direct_absorption_at_1_per_μm_eV": 4.83, "onset_above_band_gap_eV": 0.63, "onset_of_direct_absorption_at_10_per_μm_eV": 5.43, "direct_absorption_at_589_nm_per_μm": 0, "efficiency_of_an_ideal_solar_cell_0.5_μm_thick_by_direct_absorption_percent": 0.0}, "ground_state": {"method": "r²SCAN+rVV10", "program": "dft", "energy_above_hull_meV_per_atom": 453, "magnetic_order": "none"}, "notes_on_the_results": {"notes": ["Every transition is moved up by 1.39 eV, which makes the least direct gap 4.24 eV, as in HSE06. The band gap in HSE06 is 4.20 eV, and without phonons nothing is absorbed between the two.", "The transition across r²SCAN+rVV10's least direct gap, at the zone-boundary point k = (−0.5, 0.5, 0.5), is forbidden or nearly so: its Kane energy 2|p|²/m is under 0.01 eV. The first transition at that point whose mean Kane energy is 1 eV or more lies 2.64 eV higher.", "Direct absorption that is under 1 per μm, but can still matter in a thick piece, begins at the least direct gap of 4.24 eV.", "Some polarisation reaches 1 per μm at 4.81 eV, but from 5.21 to 5.36 eV none does, and only at 5.51 eV do they all. The first polarisation lies at 13° from b and the last at 21° from a, 58° apart. In between, the strongest absorption falls back to 0.18 per μm, at 5.32 eV.", "Up to 11 eV, the mean ε₂, smoothed by 0.1 eV, has peaks of 0.27 at 5.0 eV, 1.3 at 5.5 eV and 7.1 at 7.1 eV.", "A weaker band lies below the main absorption, and the onset at 1 per μm may be either's.", "The remaining notes are on the crystal's structure and ground state.", "Its volume ends 7% smaller than in the measured structure from which it began. The calculation leaves out thermal and zero-point expansion."]}, "run_times": {"this_property": ["HSE06 single point with band energies (56 atoms, 24 k-points, bands at 4 k-points): 36 s on 32 vCPUs (Intel Xeon).", "r²SCAN+rVV10 single point with independent-particle optics (56 atoms, 48 k-points, 24-point k-mesh for the optics, 222 bands, k·p interpolation between the k-points): 37 s on 16 vCPUs (Intel Xeon).", "r²SCAN+rVV10 single point with independent-particle optics (56 atoms, 48 k-points, 1 k-point for the optics, 77 empty bands): 34 s on 16 vCPUs (Intel Xeon).", "Together these used 38 vCPU-minutes."]}}